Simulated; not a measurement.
{"formula": "CuI2Cl", "space_group": "P2_1/m", "property": "refractive index and optical absorption", "method": {"name": "r²SCAN+rVV10 by independent particles, moved to HSE06's gap, without excitons, local fields, phonons or spin–orbit coupling", "program": "dft", "known_error": "In our tests on 54 crystals with direct gaps over 1.2 eV, it missed the refractive index measured below the gap by 3% on average, while Abbe numbers were about a quarter too high, and absorption near the edge was often only half the measured."}, "notes": ["The onsets share the error of HSE06's gap. In our tests on 80 compounds of Cu or Ag, HSE06 missed the measured gap by 0.35 eV on average, and was usually too narrow.", "Coordinates of k are in the reciprocal axes of the conventional cell.", "The remaining notes are on the crystal's structure and ground state.", "r²SCAN binds monovalent Cu in halides too weakly against divalent Cu and the metal, by 0.3 to 0.5 eV for each Cu atom in our tests against measurement. So it makes the real CuCl, CuBr and CuI unstable, and halides with less Cu too stable."], "caution": "Some of these results are doubtful; see the notes after them.", "structure": {"cell": {"a": 3.99, "b": 12.019, "c": 5.002, "beta": 101.77}, "sites": [["Cu", "2e", 0.0881, 0.25, 0.3723], ["I", "4f", 0.1696, 0.0798, 0.6817], ["Cl", "2e", 0.5349, 0.25, 0.1238]], "relaxed_in": "r²SCAN+rVV10", "starting_structure": "a calculated one from the Alexandria database"}, "values": {"refractive_index_at_long_wavelengths": 2.67, "electronic_permittivity": 7.15, "refractive_index_at_589_nm": 3.69, "refractive_index_at_589_nm_by_polarisation": {"at 36° from a": 2.12, "along b": 4.03, "at 48° from c": 4.5}, "birefringence_at_long_wavelengths": 0.982, "birefringence_at_589_nm": 2.377, "abbe_number": null, "onset_of_direct_absorption_at_1_per_μm_eV": 1.83, "onset_above_band_gap_eV": 0.27, "onset_of_direct_absorption_at_10_per_μm_eV": 1.98, "direct_absorption_at_589_nm_per_μm": 20, "efficiency_of_an_ideal_solar_cell_0.5_μm_thick_by_direct_absorption_percent": 21.5}, "ground_state": {"method": "r²SCAN+rVV10", "program": "dft", "energy_above_hull_meV_per_atom": 68, "magnetic_order": "none"}, "notes_on_the_results": {"notes": ["Every transition is moved up by 0.91 eV, which makes the least direct gap 1.83 eV, as in HSE06. The band gap in HSE06 is 1.57 eV, and without phonons nothing is absorbed between the two.", "The transition across r²SCAN+rVV10's least direct gap, at the zone-boundary point k = (0, 0, 0.5), is weak: its Kane energy 2|p|²/m is 0.17 eV, as a mean over polarisations. No transition at that point up to 3.0 eV higher has a mean Kane energy of 1 eV.", "The polarisations' onsets lie close together: their spread, from where one reaches 1 per μm to where all do, is 0.04 eV.", "Up to 9 eV, the mean ε₂, smoothed by 0.1 eV, has peaks of 13 at 2.5 eV, 3.9 at 3.4 eV and 5.7 at 4.8 eV.", "Light of 589 nm lies above the direct gap, so the index there is the real part of a complex one, which we haven't tested and which can change fast with the wavelength. The mean index doesn't rise from 656 nm to 486, where it is 3.69 and 2.96, so it has no Abbe number.", "Sunlight (AM1.5G) offers 26.7 mA/cm² above the band gap of 1.57 eV, of which a film 500 nm thick on a mirror, with no reflection at its front, absorbs 18.6 by direct transitions. With only the radiative loss of a perfect absorber with that gap, a film's efficiency would be 21.5%. That is as uncertain as the absorption near the edge.", "The shift exceeds the gap that it corrects, so the strength of the absorption near the edge is uncertain. Local fields would lower the index and the absorption most for light polarised perpendicular to its layers. In our tests on four layered semiconductors, that index less the one within the layers was 0.2 to 0.6 too high, so a large birefringence may be half the real one, and a small one many times too small or of the wrong sign. If p, d or f levels of I form a band edge, spin–orbit coupling mixes them, which can brighten a weak or forbidden transition, though not one that parity forbids.", "Spin–orbit coupling, which is left out, narrows the least direct gap by 0.12 eV, and may move the onsets by as much.", "The remaining notes are on the crystal's structure and ground state.", "The crystal's relaxation moved far from the starting structure.", "At its size, the gap in r²SCAN+rVV10 is typically 20 to 40% too narrow, by our tests, and can be under half the real one."]}, "run_times": {"this_property": ["HSE06 single point with band energies (8 atoms, 72 k-points, bands at 6 k-points): 32 s on 16 vCPUs (Intel Xeon).", "r²SCAN+rVV10 single point with independent-particle optics (8 atoms, 140 k-points, 70-point k-mesh for the optics, 102 bands, k·p interpolation between the k-points): 1.7 min on 4 vCPUs (Intel Xeon).", "r²SCAN+rVV10 single point with independent-particle optics (8 atoms, 140 k-points, 1 k-point for the optics, 14 empty bands): 61 s on 4 vCPUs (Intel Xeon).", "Together these used 19 vCPU-minutes."]}}